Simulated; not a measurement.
{"formula": "Ba4AsPBr2", "space_group": "P2/m", "property": "orbital make-up of the electronic states", "method": {"name": "r²SCAN+rVV10, with Löwdin's projections of the states", "program": "our DFT code", "known_error": "In our tests on 61 crystals, our DFT code and VASP agreed within 0.05 eV on a centre and 1 point on a share nine times in ten, but another choice of orbitals often changes a share by 10 to 60% of itself, and typically moves a centre by 0.1 eV, or by 0.3 for an early metal's d and 0.7 for a metal's p."}, "notes": ["Our DFT code projects the states on free atoms' orbitals, made orthogonal by Löwdin's method, and our own script averages over energy, so counts and shares are approximate.", "A shell's centre is the mean energy of the middle 80% of its filled states, over all its element's atoms, and its marks are the means around their 10% and 90% points. Its count includes its share of the bonds, so a formally empty shell has one too.", "Energies are from the valence-band top, and states are counted down to −17 eV. A shell may have gaps between its marks, so its centre is a mean and needn't be a level. Weight in a distant band can pull a mark far out, and the centre too.", "The shares of the highest filled and the lowest empty state are means over any states that are degenerate with them. Those within 0.3 eV can differ, since a flatter band nearby can outweigh that state.", "The rest of the states lies in shells that aren't named, such as most elements' outer s, or in no orbital, as between the atoms. Most metals' empty p shells aren't projected on, so their neighbours' counts and shares take in part of that weight.", "The empty d shell of Ba is projected on for the shares, and not for the counts.", "The d shell of Ba is wide enough to take in part of the neighbours' states, so its weight in the filled states can be too high.", "These states are calculated without spin–orbit coupling, which would split Ba 5p and Br 4p.", "The remaining notes are on the crystal's structure and ground state.", "The gap in r²SCAN+rVV10 is typically 20 to 30% too narrow, by our tests."], "values": {"filled_shells": {"Ba 5p": {"electrons_per_atom": 6.0, "centre_eV": -12.86, "lower_mark_eV": -13.1, "upper_mark_eV": -12.6}, "As 4s": {"electrons_per_atom": 1.8, "centre_eV": -8.27, "lower_mark_eV": -9.7, "upper_mark_eV": -8.2}, "As 4p": {"electrons_per_atom": 5.0, "centre_eV": -0.34, "lower_mark_eV": -1.1, "upper_mark_eV": -0.1}, "P 3p": {"electrons_per_atom": 5.0, "centre_eV": -0.39, "lower_mark_eV": -0.9, "upper_mark_eV": -0.1}, "Br 4p": {"electrons_per_atom": 5.8, "centre_eV": -4.19, "lower_mark_eV": -4.5, "upper_mark_eV": -4.0}}, "shares_within_0.3_eV_of_the_valence_band_top_percent": {"As 4p": 37, "P 3p": 32, "Ba 5d": 26, "Br 4p": 1, "the rest": 4}, "shares_within_0.3_eV_of_the_conduction_band_bottom_percent": {"Ba 5d": 95, "As 4p": 1, "Br 4p": 1, "P 3p": 1, "the rest": 3}, "shares_of_the_highest_filled_state_percent": {"As 4p": 65, "Ba 5d": 24, "P 3p": 5, "Br 4p": 2, "the rest": 3}, "shares_of_the_lowest_empty_state_percent": {"Ba 5d": 97, "the rest": 3}}, "structure": {"cell": {"a": 8.172, "b": 4.717, "c": 8.235, "beta": 109.32}, "sites": [["Ba", "2m", 0.2642, 0, 0.783], ["Ba", "2n", 0.2429, 0.5, 0.2185], ["As", "1a", 0, 0, 0], ["P", "1e", 0.5, 0.5, 0], ["Br", "1f", 0, 0.5, 0.5], ["Br", "1g", 0.5, 0, 0.5]], "relaxed_in": "r²SCAN+rVV10", "starting_structure": "a calculated one from the Alexandria database"}, "ground_state": {"method": "r²SCAN+rVV10", "program": "our DFT code", "energy_above_hull_meV_per_atom": 1, "magnetic_order": "none"}, "notes_on_the_results": {"notes": ["The highest energy at which Ba 5p holds most of the states is −12.66 eV, and the next band begins 4.30 eV above that."]}, "run_times": {"this_property": ["Our DFT code, r²SCAN+rVV10 single point with density of states, 2 runs (8 atoms, 96 k-points, 672-point k-mesh for the density of states): 28 to 36 s each on 16 vCPUs (Intel Xeon).", "Of these, the runs added for the analysis of the shells (methods run: r²SCAN+rVV10) used 7.5 vCPU-minutes.", "Of these, the runs added for the analysis of the band edges (methods run: r²SCAN+rVV10) used 9.6 vCPU-minutes.", "A calculation may also rest on runs that weren't added for it."]}}